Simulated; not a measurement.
{"property": "charge levels of a point defect", "host": "bulk 2H-WS₂", "formula": "WS2", "space_group": "P6_3/mmc", "defect": "Ta on a site of W", "symbol": "Ta_W", "method": "The defects' values and the gaps are calculated by DFT, and not measured. The main ones are the hybrid HSE06's, with r²SCAN's beside them where those were obtained. The program is the DFT code, a plane-wave PAW code, at 420 eV, with one mean-value k-point in each supercell. In every functional the cell is held at the measured lattice, and the host's sites and the distances between them are r²SCAN's. At each charge r²SCAN relaxed many starts in the small cell (sites, bonds made or broken, spins and random moves), and the best of those in the main cell. HSE06 then relaxed the best few at the charges that might be stable, with further starts where a carrier might settle on one atom. Charged cells have Kumagai and Oba's correction (Phys. Rev. B 89, 195205), by our own code, with the static permittivity. Band edges are the perfect crystal's in the same functional, a hybrid's from a coarse mesh plus r²SCAN's change to a fine one, and they aren't shifted to the measured gap. As a check of the size, r²SCAN's lowest structures were relaxed again in the large cell. There is no spin–orbit coupling, dispersion term or vibrational energy. Each run's spin is collinear and fixed. Open shells with no net spin were tried only on dangling bonds in a covalent crystal, or where some moments had turned over by themselves. Holes on separate anions were mostly tried only with parallel spins, so their net spin is undecided.", "known_error": "Against 60 measured levels of pairs, most of them in Si and none a deep one in an oxide, this method's HSE06 missed by 0.09 eV on average and by at most 0.42, so close levels or spins may be in the wrong order, and 14 of the 60 came out metastable or at or beyond a band's edge. Against 18 measured binding energies HSE06 missed by 0.21 eV on average and by at most 0.74, nearly always binding too strongly. Other functionals' values weren't checked against measurements. Levels in wide-gap oxides and nitrides are probably less sure, since they move with the share of exact exchange. The large cell moved about 95% of r²SCAN's levels and bindings by 0.09 eV or less, though it tends to move a layered host's further. Searching 61 defects again, with three times the random moves, found a lower state in HSE06 for 5 of them, by 0.2 to 0.5 eV, and at 7 of 183 stable charges.", "definitions": "Each charge has the lowest sites, shape and spin that were found for it, so a level may join states on unlike sites. Levels are thermodynamic. Stable charges, structures and unlabelled values are HSE06's. A level at or just beyond an edge is of a localised state, and may lie inside the real gap, above all where HSE06's is too narrow. Another functional's values are for the same charges, from its own valence band, and may lie outside its own gap. They're left out where no such state was obtained in it, or its lowest isn't counted. A state isn't counted if a carrier has over 30% of its weight spread on the far half of the atoms, so shallow, hydrogen-like levels are missing, and such a donor or acceptor shows as charged across the gap. Nor is one in which the host breaks down at an extreme charge, by joining its anions with more holes than the parts bring or by further atoms leaving their sites, though most that have a milder charge's shape do count, as do most pairs with v_O at +2. Such states weren't searched in full. A state's energy is its cell's less the perfect cell's, with its electrons exchanged at the valence band's top and no reservoir for its atoms. Its nearest atoms are in Å from its middle. An atom's moment is the spin in its share of the cell, which can be a neighbour's dangling bond's. A small v is a vacancy.", "notes_with_values_in_HSE06_unless_they_name_another_method": ["Some of these results are doubtful; see the notes after them."], "band_gap_eV": {"HSE06": 1.51, "r2SCAN": 1.09}, "stable_charges_in_HSE06": [-1], "charge_transition_levels": [], "states": [{"method": "HSE06", "charge": -1, "stable_for_fermi_levels_eV": [0.0, 1.51], "net_spin_μB": 0, "structure": "One Ta lies on a 6-fold site of W, with 6 S at 2.43 Å.", "energy_eV": {"HSE06": 452.242}, "of_which_Kumagai_Oba_correction_eV": 0.159, "nearest_atoms": ["Ta 0.00 0.00 0.00", "S -1.61 0.93 1.57", "S 0.00 -1.86 1.57", "S -1.61 0.93 -1.57", "S 0.00 -1.86 -1.57", "S 1.61 0.93 -1.57", "S 1.61 0.93 1.57", "W 1.58 -2.74 0.00", "W -1.58 2.74 0.00", "W 3.17 0.00 0.00", "W -1.58 -2.74 0.00", "W 1.58 2.74 0.00", "W -3.17 0.00 0.00"]}], "search": {"charges_tried": [-3, -2, -1, 0, 1], "r2SCAN_relaxations_in_the_small_cell": 224, "r2SCAN_relaxations_in_the_main_cell": 5, "HSE06_relaxations": 2}, "host_crystal": {"lattice": "measured (Schutte et al., Journal of Solid State Chemistry, 1987, doi:10.1016/0022-4596(87)90057-0), with the atoms relaxed in r²SCAN", "primitive_cell_Å": ["3.1530 0.0000 0.0000", "-1.5765 2.7306 0.0000", "0.0000 0.0000 12.3230"], "atoms_Å": ["W 0.0000 1.8204 3.0808", "W 1.5765 0.9102 9.2423", "S 0.0000 1.8204 7.6779", "S 1.5765 0.9102 4.6451", "S 1.5765 0.9102 1.5164", "S 0.0000 1.8204 10.8066"], "static_permittivity_in_r2SCAN_xx_yy_zz": [13.4, 13.4, 5.8], "supercells": {"small": {"atoms": 72, "nearest_image_Å": 10.9}, "main": {"atoms": 120, "nearest_image_Å": 12.6, "matrix": [[0, -4, 0], [1, 0, 1], [-5, -3, 0]], "k_point": [0.23, 0.27, 0.25]}, "large": {"atoms": 240, "nearest_image_Å": 17.6}}}, "notes_on_the_results": {"notes_with_values_in_HSE06_unless_they_name_another_method": ["Ta_W(0) has a state whose carrier is too diffuse for this cell (34% of it is on the far half of the atoms), which isn't counted. As the cell gives it, it would be stable by up to 0.06 eV, so a level near that band may be missing."]}, "run_times": ["search of many r²SCAN relaxations, four at a time, in the small cell, 5 runs (72 atoms): 834 to 1,101 s each on 16 vCPUs (AMD EPYC).", "r²SCAN relaxation, in the main cell, 6 runs: 48 to 136 s each on 8 vCPUs (AMD EPYC).", "HSE06 band edges, in the primitive cell (6 atoms): 13 s on 32 vCPUs (AMD EPYC).", "r²SCAN band edges, in the primitive cell, 2 runs (6 atoms): 6 to 11 s each on 32 vCPUs (AMD EPYC).", "HSE06 relaxation, in the main cell, 3 runs: 6 to 10 s each on one H100.", "r²SCAN relaxation, in the large cell, 3 runs: 4 to 7 s each on one H100."]}